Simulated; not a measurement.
{"formula": "ZnV3O(PO4)3", "space_group": "P2_1/m", "property": "Bader charges", "method": {"name": "r²SCAN+U (U = 1 eV on V), with Bader's analysis of the density", "program": "our DFT code", "known_error": "In our tests on over 100 crystals, our DFT code's and VASP's mean charges of an element differed by 0.01 e in the median, and by about 0.3 e at most, in perchlorates, where our DFT code's match a calculation with all the electrons."}, "notes": ["Sites are numbered by element in the order of the structure's list, and are given only where an element's atoms differ by 0.05 e or more.", "A Bader charge is not an oxidation state: in a salt it's usually smaller, and in an alloy it also counts how the atoms share the space.", "Our own script averages the atoms' charges, and gives any maximum of the density on a bond between two like atoms of a non-metal or metalloid to those atoms.", "The remaining notes are on the crystal's structure and ground state.", "In our tests on oxides, the gap in r²SCAN with a U missed measured ones by 0.5 eV on average, and was about as often too wide as too narrow.", "r²SCAN+U can choose the wrong magnetic order, or give one to a crystal that really has none."], "caution": "The crystal's structure or ground state is in some doubt; see the notes after the results.", "structure": {"cell": {"a": 7.55, "b": 6.409, "c": 9.812, "beta": 101.03}, "sites": [["Zn", "2e", 0.3768, 0.25, 0.8006], ["V", "2a", 0, 0, 0], ["V", "2e", 0.3501, 0.25, 0.2061], ["V", "2e", 0.7825, 0.25, 0.4227], ["P", "2e", 0.2188, 0.25, 0.5054], ["P", "2e", 0.6735, 0.25, 0.096], ["P", "2e", 0.7333, 0.25, 0.7571], ["O", "2e", 0.0277, 0.25, 0.4168], ["O", "2e", 0.1201, 0.25, 0.0985], ["O", "2e", 0.3493, 0.25, 0.4043], ["O", "2e", 0.4798, 0.25, 0.0104], ["O", "2e", 0.6257, 0.25, 0.2433], ["O", "2e", 0.7737, 0.25, 0.6117], ["O", "2e", 0.9147, 0.25, 0.8618], ["O", "4f", 0.2171, 0.5512, 0.9144], ["O", "4f", 0.2506, 0.0654, 0.6082], ["O", "4f", 0.3838, 0.5645, 0.2166]], "relaxed_in": "r²SCAN+U (U = 1 eV on V)", "starting_structure": "a calculated one from the Alexandria database"}, "values": {"mean_charges_e": {"Zn": 1.46, "V": 2.02, "P": 3.88, "O": -1.48}, "charges_of_unlike_sites_e": {"O1": -1.47, "O2": -1.21, "O3": -1.5, "O4": -1.49, "O5": -1.48, "O6": -1.5, "O7": -1.52, "O8": -1.5, "O9": -1.5, "O10": -1.52}, "mean_basin_volumes_Å3": {"Zn": 10.7, "V": 8.5, "P": 2.8, "O": 14.5}}, "ground_state": {"method": "r²SCAN+U", "program": "our DFT code", "energy_above_hull_meV_per_atom": 70, "magnetic_order": "ferrimagnetic", "kind_of_order_is_decided_in_this_method": false}, "notes_on_the_results": {"notes": ["The remaining notes are on the crystal's structure and ground state.", "The magnetic order is undecided, since the lowest states are too close to rank with confidence."]}, "run_times": {"this_property": ["Our DFT code, r²SCAN+U single point with Bader charges (40 atoms, 96 k-points, spin-polarised): 51 s on 16 vCPUs (AMD EPYC)."]}}